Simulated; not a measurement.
{"series": "Ru(tmm)(CO)3* (tmm is trimethylenemethane, C4H6), on the clean faces of conductors", "what_changes": "the face", "about": "These values are gathered from the members' own records, and the series may have further members that aren't given here. A pair of members is compared in the methods that have both. The methods disagree on it if two put it in opposite orders, each by more than any stated margin, and it's otherwise too close to tell if one is within that margin. Signs are counted likewise. A percentage is null where the mean size is within the margin. Agreement between methods doesn't show that they're right.", "quantities": [{"quantity": "the energy of Ru(tmm)(CO)3(g) → Ru(tmm)(CO)3*, in eV", "methods_and_checks": ["Plane-wave PAW DFT. rev-vdW-DF2 made the structures and vibrations, from starts that learned potentials proposed, and r²SCAN+rVV10, optB88-vdW and RPBE are single points on those structures. optB88-vdW is close kin to rev-vdW-DF2, so their agreement shows little, and RPBE has no dispersion, so it binds large fragments too weakly. A star marks what is adsorbed. Each fragment is alone in its cell on a clean face, where a film that grows is crowded and rough. Energies are electronic, with no zero-point energy unless they say so. Against 9 binding energies of H, O and small molecules on Ru, Rh and Ir, derived from measurements, the mean absolute error was 0.33 eV (29% of the mean size) in rev-vdW-DF2, 0.49 (43%) in r²SCAN+rVV10, 0.33 (29%) in optB88-vdW and 0.29 (25%) in RPBE. In rev-vdW-DF2, all of them were too strong. RPBE's error is mostly that of NH₃ and two alkanes, which it binds too weakly or not at all. In rev-vdW-DF2, 7 differences between them of over 0.2 eV (0.61 on average) were 25% off, and 100% had the right sign. So rev-vdW-DF2 missed our pass mark (0.2 eV and 25%, with differences under 50% off and 85% right in sign). Trends between faces are barely tested. No measured case had a halogen, a precursor or a large ligand, or was on Mo or a compound. In all 26 whole reactions that were checked against tabulated enthalpies (of metal halides, carbonyls and RuO₄), all four methods put the way from the gaseous precursor to the film too far uphill, by a mean 1.6 to 1.9 eV a molecule (47% to 57% of the mean size). Their spread doesn't show this error, and how it's shared among the steps is unknown."], "members": [{"member": "CsCl-type RuSi(110)", "rev-vdW-DF2": -0.48, "r²SCAN+rVV10": -0.62, "optB88-vdW": -0.56, "RPBE": 0.45}, {"member": "Ru(0001)", "note": "In DFT 1 of its 5 starts didn't stay whole, and the lowest of those became Ru(tmm)(CO)2* + CO*, so this minimum may be a high and short-lived one, whose energy is no guide to how strongly the face binds it.", "rev-vdW-DF2": -3.4, "r²SCAN+rVV10": -4.0, "optB88-vdW": -3.22, "RPBE": -1.07}, {"member": "Ru(10-11)", "rev-vdW-DF2": -4.3, "r²SCAN+rVV10": -4.97, "optB88-vdW": -4.0, "RPBE": -1.7}, {"member": "Ru(10-15)", "rev-vdW-DF2": -4.77, "r²SCAN+rVV10": -5.42, "optB88-vdW": -4.58, "RPBE": -2.24}, {"member": "RuAl(100)", "rev-vdW-DF2": -1.53, "r²SCAN+rVV10": -1.53, "optB88-vdW": -1.71, "RPBE": -0.26}, {"member": "RuAl(110)", "note": "It has a pose 0.35 eV lower in rev-vdW-DF2 that counts as broken, though its Ru–C distance is only 2.81 Å, so its energy depends on where a bond is taken to end. In DFT 2 of its 4 starts didn't stay whole, and the lowest of those became Ru(tmm)(CO)2* + CO*, so this minimum may be a high and short-lived one, whose energy is no guide to how strongly the face binds it.", "rev-vdW-DF2": -3.09, "r²SCAN+rVV10": -3.51, "optB88-vdW": -2.9, "RPBE": -0.92}], "agreement": {"margin": 0.05, "all methods but RPBE": {"on_each_member's_sign": {"agree": 6, "disagree": 0}, "on_each_pair's_order": {"agree": 15, "disagree": 0}}, "all methods": {"on_each_member's_sign": {"agree": 5, "disagree": 1}, "on_each_pair's_order": {"agree": 15, "disagree": 0}}, "r²SCAN+rVV10 against rev-vdW-DF2": {"on_each_member's_sign": {"agree": 6, "disagree": 0}, "on_each_pair's_order": {"agree": 15, "disagree": 0}, "mean_difference": -0.413, "mean_absolute_difference_as_percent_of_the_mean_size": 14.1, "mean_absolute_difference_in_changes_between_members_as_percent_of_their_mean_size": 16.8}, "optB88-vdW against rev-vdW-DF2": {"on_each_member's_sign": {"agree": 6, "disagree": 0}, "on_each_pair's_order": {"agree": 15, "disagree": 0}, "mean_difference": 0.1, "mean_absolute_difference_as_percent_of_the_mean_size": 6.4, "mean_absolute_difference_in_changes_between_members_as_percent_of_their_mean_size": 10.7}, "RPBE against rev-vdW-DF2": {"on_each_member's_sign": {"agree": 5, "disagree": 1}, "on_each_pair's_order": {"agree": 15, "disagree": 0}, "mean_difference": 1.97, "mean_absolute_difference_as_percent_of_the_mean_size": 67.3, "mean_absolute_difference_in_changes_between_members_as_percent_of_their_mean_size": 40.9}}}]}